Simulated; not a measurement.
{"material": "amorphous SiO₂/largely crystalline HfO₂ with an oxide layer of 50% Dy and 50% Ge", "family": "dipole layers between amorphous silica and largely crystalline hafnia", "design": {"dopant": "Ge", "codopant": "Dy", "share": 50}, "added_cations_1e14_per_cm2": {"Dy": 3.63, "Ge": 3.63}, "method": "Learned potentials made this structure. NEP89 quenched the two films, and PET-MAD relaxed them, and then, with every mass set to 25 u, melted the middle of the stack at 5000 K, held it at 3200 K for 4.5 ps, cooled it to 1400 K in 9 ps and then to 100 K, and relaxed it. r²SCAN in our DFT code at 500 eV (PAW, Γ point, dipole correction) then relaxed it for up to 12 steps, towards 0.12 eV/Å. Atoms tagged 0 stayed where the potentials put them, and those tagged 2 moved as one body. The undoped stacks' and crystalline oxides' values were calculated beforehand in our DFT code, with the same PAW files. A threshold shift is the vacuum step of a blank, which is the same stack with a layer of HfO₂, less this stack's. The learned potential is poor for open 4f shells, so it melted Y in place of Dy, and only the DFT relaxation tells the two apart. There Dy is trivalent, with its 4f electrons held in the core, so their levels are left out of the gap.", "check_against_measurements": "This method missed its check: for six elements, differences between mean shifts were 0.32 V off, where 0.25 was allowed and predicting no change gives 0.44. That supports a large change's direction, and not its size. The other quantities are unchecked. Measured with Dy alone, in other stacks: about −0.25 V from a 1 nm cap, of which an unknown share reached the interface (Van Elshocht et al., Journal of Vacuum Science and Technology B 27, 209, 2009). No measured shift was compared for Ge.", "limits": "There is no silicon channel, gate metal or fixed charge, and the layer was put at the interface by hand. The potentials have no explicit long-range electrostatics. PET-MAD's energies favour large dipoles more than r²SCAN's do, so it probably exaggerates differences between layers. The slab's free faces can set its gap. The melt's height is fixed by an assumed volume for each oxide, which the added thickness mostly repeats.", "note": "This is one small glass. Its step scatters from glass to glass by 0.6 to 1.2 V, depending on the layer, so only the mean of many is a prediction. A state's shares are as our DFT code divides it among the atoms, and another division would give other shares.", "caution": "Some of these results are doubtful; see the notes after them.", "zero_of_the_shifts": "The blank only adds HfO₂ to HfO₂, which should shift nothing, yet its vacuum step lies 0.26 ± 0.05 V from that of the stack with no layer, for an unknown cause. So the zero of these shifts is unsure by about that much, and those from the blank were mostly more negative than the measured ones. This layer's mean shift is negative from the blank and positive from the stack with no layer, so the calculation doesn't show which way it moves a threshold.", "threshold_shift_of_all_cells_V": {"mean": -0.188, "standard_error": 0.068, "cells": 127, "mean_from_the_stack_with_no_layer": 0.074}, "r2SCAN": {"vacuum_step_hafnia_less_silica_eV": -1.838, "slab_gap_eV": 3.959, "highest_filled_state_shares": {"O": 0.95, "Si": 0.02, "Hf": 0.0, "Dy": 0.01, "Ge": 0.01}, "lowest_empty_state_shares": {"O": 0.39, "Si": 0.0, "Hf": 0.61, "Dy": 0.0, "Ge": 0.0}, "threshold_shift_V": 1.064, "largest_force_left_eV_per_angstrom": 0.034, "dopants": {"Dy": {"effective_coordination_number": 5.45, "oxygen_bond_angstrom": 2.281, "share_of_its_oxygens_on_Si": 0.39, "share_of_its_oxygens_on_Hf": 0.39}, "Ge": {"effective_coordination_number": 4.03, "oxygen_bond_angstrom": 1.77, "share_of_its_oxygens_on_Si": 0.25, "share_of_its_oxygens_on_Hf": 0.5}}, "Si_O_Si_bridges": 44, "oxygens_on_one_Si": 8, "O_O_bonds": 0}, "structure_from_the_learned_potentials": {"cell_angstrom": [10.5, 10.5, 29.0], "elements": "O O O O O O Si O O O O Si O Si O O O O O O Si Si O O O Si O O Si Si O O Si O O O Si Si O O O Si O Si O Si O O O O O Si Si Si O O Si Si O Si O Si O Si O O O Si O O O Si O O O Hf O O O Hf Hf Hf O O O Hf Hf O O O O O O O O O O O Hf O O Hf O Hf O Hf O O Hf Hf O O Hf O O Hf Hf Hf O O O O O Hf Hf Hf O O O O O O Hf O O O Hf Hf O O Hf Hf O O O Dy Dy O O O Dy O Dy Ge O Ge O Ge Ge O O O O O O O", "tags": "1000110101101101010001000110101111010011010010111001100011011011001000101211222212112122121222211111122121122121211221122221211112122112111222121111111111111111111111", "positions_angstrom": [[0.26, 5.417, 12.866], [0.661, 9.747, 8.116], [6.392, 0.08, 5.851], [7.056, 6.276, 7.741], [9.1, 1.366, 11.784], [6.763, 4.255, 9.76], [3.548, 4.322, 8.363], [3.011, 9.866, 12.98], [1.014, 5.761, 5.493], [1.816, 9.115, 10.532], [6.359, 8.266, 12.772], [2.032, 4.522, 5.792], [5.089, 6.016, 11.734], [7.483, 8.781, 9.524], [0.21, 8.219, 5.998], [8.772, 1.864, 9.31], [8.786, 9.761, 6.841], [3.59, 5.338, 9.62], [6.623, 9.384, 8.266], [3.448, 2.837, 9.01], [7.683, 5.137, 8.672], [5.516, 7.575, 11.544], [4.848, 4.446, 7.394], [6.923, 8.059, 5.916], [3.56, 4.6, 5.14], [9.853, 6.818, 9.306], [4.693, 3.531, 11.175], [0.083, 6.417, 7.905], [1.556, 10.245, 9.428], [8.781, 2.547, 7.866], [4.592, 1.969, 13.788], [2.679, 4.857, 12.102], [2.665, 8.77, 11.888], [7.908, 0.358, 16.496], [0.452, 0.403, 5.738], [0.647, 0.791, 13.148], [10.4, 6.648, 6.294], [6.131, 1.59, 6.419], [0.746, 3.044, 11.765], [9.475, 7.792, 12.434], [1.228, 3.154, 5.343], [1.358, 4.188, 12.726], [7.602, 1.926, 6.978], [0.953, 1.858, 6.304], [0.409, 6.778, 10.513], [5.069, 4.354, 5.787], [8.757, 5.716, 9.714], [8.936, 8.156, 9.119], [6.578, 1.733, 10.571], [2.431, 1.623, 6.914], [10.278, 2.245, 7.358], [0.265, 1.481, 11.744], [8.064, 1.101, 10.54], [3.51, 1.493, 8.106], [5.62, 2.829, 5.467], [5.017, 1.381, 7.572], [6.167, 2.216, 13.766], [6.265, 3.269, 11.0], [8.871, 6.285, 5.808], [3.987, 4.976, 11.167], [0.794, 0.906, 10.302], [7.275, 6.494, 6.149], [6.805, 3.197, 12.557], [0.322, 6.92, 12.134], [2.263, 4.556, 7.404], [8.531, 4.134, 7.734], [7.874, 10.014, 10.486], [10.399, 9.663, 6.671], [6.222, 5.468, 5.394], [3.064, 0.186, 8.915], [1.708, 7.621, 12.583], [7.186, 9.444, 6.73], [9.649, 9.862, 18.802], [4.102, 10.384, 23.847], [4.042, 9.296, 19.769], [9.26, 8.173, 19.767], [9.338, 2.738, 21.846], [7.598, 7.944, 23.802], [7.604, 10.387, 23.85], [5.849, 3.985, 23.43], [5.736, 2.935, 19.757], [7.601, 1.327, 22.325], [9.514, 2.79, 14.646], [7.608, 1.855, 20.086], [4.1, 2.691, 23.797], [0.548, 0.378, 17.703], [4.104, 6.572, 22.324], [9.351, 0.208, 22.036], [4.069, 6.796, 20.219], [4.099, 5.135, 23.855], [1.977, 9.538, 18.387], [2.344, 2.731, 21.845], [0.604, 5.131, 23.86], [9.346, 7.985, 21.844], [5.853, 0.208, 22.033], [6.249, 4.692, 19.046], [0.692, 4.152, 19.959], [8.183, 8.868, 14.626], [2.324, 2.868, 19.654], [7.632, 6.907, 20.11], [0.627, 1.602, 20.208], [5.854, 9.237, 23.422], [5.847, 2.735, 21.842], [4.082, 5.434, 18.498], [7.599, 5.136, 23.859], [9.533, 2.937, 19.754], [5.608, 7.004, 18.187], [0.594, 2.689, 23.8], [9.348, 3.986, 23.434], [5.814, 8.352, 19.66], [5.853, 5.456, 22.04], [4.174, 1.51, 19.959], [7.601, 6.575, 22.33], [10.287, 9.533, 16.208], [9.511, 1.782, 18.111], [2.355, 9.234, 23.423], [0.605, 6.569, 22.327], [7.795, 0.426, 18.474], [2.338, 4.256, 18.162], [2.36, 7.98, 21.838], [7.594, 2.693, 23.803], [4.108, 7.942, 23.795], [9.352, 5.459, 22.048], [2.428, 7.996, 19.696], [4.101, 1.322, 22.322], [0.595, 5.377, 18.314], [0.571, 7.117, 20.18], [9.63, 7.061, 18.032], [2.292, 1.534, 18.106], [0.61, 7.94, 23.794], [6.16, 2.257, 17.815], [2.353, 5.453, 22.037], [9.352, 9.238, 23.428], [7.542, 6.001, 13.462], [2.352, 6.687, 18.206], [0.602, 10.38, 23.853], [7.562, 6.066, 18.181], [3.804, 0.162, 18.222], [4.02, 4.035, 19.992], [2.349, 0.205, 22.034], [0.6, 1.321, 22.327], [2.35, 3.985, 23.43], [5.872, 10.021, 18.152], [5.854, 7.984, 21.838], [0.184, 4.372, 16.554], [2.839, 0.901, 14.351], [9.191, 0.552, 14.498], [4.05, 0.003, 16.203], [9.054, 4.679, 18.853], [7.421, 4.833, 16.629], [6.254, 9.779, 15.79], [7.544, 9.426, 19.941], [8.629, 4.83, 14.785], [9.2, 8.105, 16.229], [6.981, 0.816, 14.002], [6.115, 3.613, 16.641], [7.603, 8.027, 17.029], [0.539, 3.059, 15.476], [7.953, 7.646, 13.341], [1.713, 3.488, 14.189], [6.62, 3.176, 15.031], [4.101, 8.282, 11.298], [0.952, 1.391, 15.869], [9.6, 6.702, 15.331], [6.526, 7.714, 10.27], [4.63, 4.454, 16.809]]}, "structure_after_r2SCAN": {"cell_angstrom": [10.5, 10.5, 29.0], "elements": "O O O O O O Si O O O O Si O Si O O O O O O Si Si O O O Si O O Si Si O O Si O O O Si Si O O O Si O Si O Si O O O O O Si Si Si O O Si Si O Si O Si O Si O O O Si O O O Si O O O Hf O O O Hf Hf Hf O O O Hf Hf O O O O O O O O O O O Hf O O Hf O Hf O Hf O O Hf Hf O O Hf O O Hf Hf Hf O O O O O Hf Hf Hf O O O O O O Hf O O O Hf Hf O O Hf Hf O O O Dy Dy O O O Dy O Dy Ge O Ge O Ge Ge O O O O O O O", "tags": "1000110101101101010001000110101111010011010010111001100011011011001000101211222212112122121222211111122121122121211221122221211112122112111222121111111111111111111111", "positions_angstrom": [[0.195, 5.629, 12.784], [0.661, 9.747, 8.116], [6.392, 0.08, 5.851], [7.056, 6.276, 7.741], [9.123, 1.452, 11.75], [6.7, 4.292, 9.674], [3.548, 4.322, 8.363], [3.072, 10.029, 12.967], [1.014, 5.761, 5.493], [1.745, 9.277, 10.595], [6.304, 8.505, 12.756], [2.032, 4.522, 5.792], [5.061, 6.159, 11.746], [7.486, 8.822, 9.531], [0.21, 8.219, 5.998], [8.735, 1.907, 9.321], [8.786, 9.761, 6.841], [3.659, 5.425, 9.532], [6.623, 9.384, 8.266], [3.448, 2.837, 9.01], [7.683, 5.137, 8.672], [5.491, 7.721, 11.558], [4.848, 4.446, 7.394], [6.923, 8.059, 5.916], [3.56, 4.6, 5.14], [9.841, 6.836, 9.29], [4.666, 3.662, 11.156], [0.083, 6.417, 7.905], [1.535, 10.317, 9.402], [8.781, 2.547, 7.866], [4.673, 2.311, 13.667], [2.597, 5.1, 11.88], [2.669, 8.93, 11.898], [8.017, 0.8, 16.238], [0.452, 0.403, 5.738], [0.772, 1.078, 12.974], [10.4, 6.648, 6.294], [6.131, 1.59, 6.419], [0.641, 3.295, 11.546], [9.508, 8.088, 12.275], [1.228, 3.154, 5.343], [1.299, 4.42, 12.506], [7.602, 1.926, 6.978], [0.953, 1.858, 6.304], [0.432, 6.885, 10.463], [5.069, 4.354, 5.787], [8.762, 5.719, 9.718], [8.915, 8.168, 9.107], [6.53, 1.788, 10.592], [2.431, 1.623, 6.914], [10.278, 2.245, 7.358], [0.283, 1.694, 11.578], [8.023, 1.163, 10.552], [3.51, 1.493, 8.106], [5.62, 2.829, 5.467], [5.017, 1.381, 7.572], [6.248, 2.526, 13.629], [6.226, 3.358, 10.92], [8.871, 6.285, 5.808], [4.0, 5.129, 11.098], [0.797, 1.079, 10.155], [7.275, 6.494, 6.149], [6.896, 3.448, 12.4], [0.319, 7.148, 12.064], [2.263, 4.556, 7.404], [8.531, 4.134, 7.734], [7.872, 10.074, 10.477], [10.399, 9.663, 6.671], [6.222, 5.468, 5.394], [3.064, 0.186, 8.915], [1.704, 7.788, 12.596], [7.186, 9.444, 6.73], [9.736, 10.45, 18.542], [4.207, 11.039, 23.516], [4.143, 9.87, 19.47], [9.35, 8.747, 19.441], [9.443, 3.392, 21.515], [7.703, 8.599, 23.471], [7.709, 11.042, 23.519], [5.954, 4.64, 23.099], [5.831, 3.535, 19.451], [7.706, 1.982, 21.994], [9.593, 3.131, 14.393], [7.718, 2.472, 19.789], [4.204, 3.346, 23.466], [0.642, 0.919, 17.466], [4.209, 7.226, 21.993], [9.456, 0.862, 21.705], [4.18, 7.387, 19.886], [4.204, 5.789, 23.524], [2.071, 10.105, 18.11], [2.449, 3.386, 21.514], [0.709, 5.786, 23.529], [9.451, 8.64, 21.513], [5.958, 0.863, 21.702], [6.354, 5.274, 18.729], [0.795, 4.746, 19.584], [8.252, 9.26, 14.404], [2.429, 3.471, 19.311], [7.723, 7.49, 19.768], [0.722, 2.204, 19.872], [5.959, 9.891, 23.091], [5.952, 3.39, 21.511], [4.182, 6.024, 18.145], [7.704, 5.791, 23.528], [9.623, 3.534, 19.41], [5.673, 7.567, 17.823], [0.699, 3.344, 23.469], [9.453, 4.641, 23.103], [5.914, 8.924, 19.31], [5.958, 6.11, 21.709], [4.276, 2.118, 19.67], [7.706, 7.229, 21.999], [10.385, 10.001, 15.95], [9.598, 2.364, 17.786], [2.46, 9.888, 23.092], [0.71, 7.223, 21.996], [7.871, 1.003, 18.178], [2.441, 4.817, 17.786], [2.465, 8.635, 21.507], [7.699, 3.348, 23.472], [4.213, 8.597, 23.464], [9.457, 6.114, 21.716], [2.524, 8.565, 19.372], [4.206, 1.977, 21.991], [0.711, 5.921, 17.916], [0.671, 7.736, 19.88], [9.801, 7.641, 17.702], [2.403, 2.102, 17.805], [0.714, 8.594, 23.463], [6.273, 2.778, 17.555], [2.458, 6.108, 21.706], [9.457, 9.893, 23.096], [7.605, 6.308, 13.206], [2.446, 7.254, 17.882], [0.707, 11.035, 23.522], [7.659, 6.617, 17.842], [3.904, 0.726, 17.944], [4.113, 4.639, 19.639], [2.454, 0.86, 21.703], [0.705, 1.976, 21.996], [2.455, 4.64, 23.099], [5.964, 10.569, 17.862], [5.959, 8.639, 21.507], [0.268, 4.817, 16.21], [2.904, 1.224, 14.156], [9.278, 0.901, 14.271], [4.122, 0.436, 15.965], [9.167, 5.272, 18.493], [7.485, 5.353, 16.314], [6.336, 10.18, 15.55], [7.632, 10.006, 19.635], [8.755, 5.188, 14.514], [9.325, 8.568, 15.994], [7.026, 1.116, 13.831], [6.215, 4.111, 16.359], [7.718, 8.55, 16.821], [0.606, 3.431, 15.223], [7.987, 7.969, 13.2], [1.782, 3.75, 13.931], [6.765, 3.523, 14.832], [4.07, 8.405, 11.258], [1.046, 1.79, 15.632], [9.602, 7.123, 15.094], [6.532, 7.782, 10.306], [4.735, 4.95, 16.517]]}, "notes_on_the_results": {"known_limit": "Where our DFT code holds a lanthanide's 4f shell in the core, it uses pslibrary's PAW files with an added f projector. That projector was set by agreement with VASP, so a repeat in VASP isn't wholly independent. "}, "run_times": ["melt and quench of 2 cells with the learned potential PET-MAD, 64 runs (166 atoms): 1,964 to 5,375 s each on 4 vCPUs (AMD EPYC, Intel Xeon).", "r²SCAN relaxation in our DFT code, 128 runs (166 atoms): 105 to 1,311 s each on 16 vCPUs (AMD EPYC, Intel Xeon).", "HSE06 single point in our DFT code, 4 runs (166 atoms): 472 to 553 s each on 16 vCPUs (AMD EPYC)."]}